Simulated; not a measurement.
{"formula": "Ba2PuO5(OH)", "space_group": "P1", "property": "band gap", "method": {"name": "HSE06, without phonons or spin–orbit coupling", "program": "dft", "known_error": "We have no test on such magnets, and in our tests on four magnetic dioxides of actinides HSE06 missed the measured gap by 0.3 eV on average."}, "notes": ["The least direct gap is taken within one spin.", "Spin–orbit coupling, which is left out, splits a partly filled f shell, and may change this gap markedly.", "Coordinates of k are in the reciprocal axes of the conventional cell.", "The remaining notes are on the crystal's structure and ground state.", "A partly filled 5f shell has several states in r²SCAN, and a calculation can end in one that is up to 0.1 eV per atom above the lowest, with another gap and another ranking of the magnetic orders.", "r²SCAN puts the filled 5f levels of plutonium too high and the empty ones too low, so the real gap may be much wider than r²SCAN's, as it was by 1.5 to 2 eV in our tests of three dioxides.", "r²SCAN can choose the wrong magnetic order, or give one to a crystal that really has none."], "caution": "The crystal's structure or ground state is in some doubt; see the notes after the results.", "structure": {"cell": {"a": 5.684, "b": 5.945, "c": 6.333, "alpha": 92, "beta": 118.4, "gamma": 116.12}, "sites": [["Ba", "1a", 0, 0, 0], ["Ba", "1a", -0.0027, 0.5401, 0.4775], ["Pu", "1a", 0.4974, 0.2686, 0.7345], ["O", "1a", 0.0124, 0.5298, 0.0658], ["O", "1a", 0.0517, 0.0446, 0.4342], ["O", "1a", 0.3892, 0.4237, 0.9218], ["O", "1a", 0.4319, 0.9847, 0.8873], ["O", "1a", 0.5698, 0.5543, 0.5875], ["O", "1a", 0.6281, 0.1283, 0.5676], ["H", "1a", 0.1903, 0.5656, 0.056]], "relaxed_in": "r²SCAN", "starting_structure": "a calculated one from the Alexandria database"}, "values": {"band_gap_eV": 3.18, "gap_type": "between opposite spins", "valence_top_at": "zone-boundary point k = (0.5, −0.5, 0)", "conduction_bottom_at": "zone-boundary point k = (0.5, 0, −0.5)", "least_direct_gap_eV": 3.21, "least_direct_gap_at": "zone-boundary point k = (0.5, −0.5, 0)", "band_gap_with_spin_orbit_eV": null}, "ground_state": {"method": "r²SCAN", "program": "dft", "energy_above_hull_meV_per_atom": 25, "band_gap_eV": 1.93, "band_gap_with_spin_orbit_eV": 1.51, "magnetic_order": "ferromagnetic", "kind_of_order_is_decided_in_this_method": false}, "notes_on_the_results": {"notes": ["The valence top is in the minority spin, and the conduction bottom in the other.", "HSE06 with spin–orbit coupling isn't set up here for magnets. The change that the coupling makes in r²SCAN would leave a gap of 2.76 eV, but what it does to this partly filled shell there needn't hold in HSE06.", "The remaining notes are on the crystal's structure and ground state.", "The ground state's moments on plutonium are the spins alone, without the orbital moments that spin–orbit coupling brings. The real moments on plutonium, and their order, may be quite different, or they may vanish.", "The magnetic order is undecided, since the lowest states are too close to rank with confidence.", "The gap depends on the order: in r²SCAN and on the same k-points, another state, with opposed spins and no net moment, has a gap that is 0.09 eV wider."]}, "run_times": {"this_property": ["HSE06 single point with band energies, 2 runs (10 atoms, 60 k-points, bands at 6 k-points, spin-polarised): 7.3 to 8.0 min each on 16 vCPUs (Intel Xeon).", "PBEsol+U single point, 2 runs (10 atoms, 3×3×3 k-mesh, spin-polarised): 17 to 24 s each on 4 vCPUs (Intel Xeon).", "PBEsol+U search for the lowest filling of the orbitals (10 atoms, 3×3×3 k-mesh, spin-polarised, light settings): 16 s on 4 vCPUs (Intel Xeon).", "Together these used 4.1 vCPU-hours."]}}